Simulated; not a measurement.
{"formula": "Mn2Si(P2O7)2", "space_group": "C2/c", "property": "surface energy and band edges", "of": {"face": "(1 0 0)", "termination": "Mn, with O at 0.74 Å beneath it as cut"}, "method": {"name": "r²SCAN+U (U = 1.7 eV on Mn) on a slab, with HSE06 for the band edges that are marked so", "program": "dft", "known_error": "Magnets with a gap are untested, and on ten faces of other crystals ionisation energies were on average 0.8 eV too low in r²SCAN and 0.4 eV off in HSE06, and up to 1.7 and 1.1 too low. No slab in those tests had a U."}, "notes": ["The slab was started in the crystal's magnetic order, and no other was tried at the face.", "The band edges are the crystal's own, and leave out the face's states in the gap.", "The moments are sizes, for each element's outermost atoms, however deep those lie. Each is within a sphere whose radius is about 0.4 of its atom's shortest bond, so a change in that bond at the face changes the value by that alone.", "The cut parts a slightly buckled plane of atoms, and a face that ends in the whole plane can have very different values.", "The cut breaks 19.1 Mn–O (2.08 to 2.25 Å) bonds per nm², for the two new faces together.", "With a U, the d or f electrons at a face may have several states, and no other was sought.", "The slab is bare and stoichiometric. A learned potential (PET-OMat) chose its cut and starting positions, from which r²SCAN+U relaxed it, with its middle held. A reconstruction may have been missed.", "The remaining notes are on the crystal's structure and ground state.", "In our tests on oxides of divalent Mn or Ni, the gap in r²SCAN with a U was mostly too narrow, by up to 1.8 eV.", "r²SCAN+U can choose the wrong magnetic order, or give one to a crystal that really has none."], "caution": "Some of these results are doubtful; see the notes after them.", "values": {"surface_energy_J_per_m2": 0.8, "ionisation_energy_eV": 5.92, "electron_affinity_eV": 1.53, "ionisation_energy_hse06_eV": 6.64, "electron_affinity_hse06_eV": 1.18, "gap_at_face_eV": 3.84, "filled_surface_states_above_valence_top_eV": 0.34, "empty_surface_states_below_conduction_bottom_eV": 0.22, "tensile_surface_stress_averaged_over_directions_N_per_m": -2.4, "outer_atoms_move_out_from_slab_middle_A": {"Mn": -0.89}, "moment_within_spheres_of_topmost_atoms_μB": {"Mn": 4.1}, "their_moment_within_spheres_in_the_crystal_μB": {"Mn": 4.21}}, "structure": {"cell": {"a": 17.14, "b": 5.072, "c": 12.411, "beta": 103.35}, "sites": [["Mn", "8f", 0.2461, 0.1544, 0.1313], ["Si", "4e", 0, 0.8511, 0.25], ["P", "8f", 0.1218, 0.3583, 0.6324], ["P", "8f", 0.1338, 0.169, 0.4147], ["O", "8f", 0.0433, 0.3363, 0.6765], ["O", "8f", 0.0636, 0.037, 0.3296], ["O", "8f", 0.0914, 0.2156, 0.5153], ["O", "8f", 0.1393, 0.3591, 0.1177], ["O", "8f", 0.153, 0.426, 0.3697], ["O", "8f", 0.1891, 0.1942, 0.7014], ["O", "8f", 0.2015, 0.0238, 0.9529]], "relaxed_in": "r²SCAN+U (U = 1.7 eV on Mn)", "starting_structure": "a measured one from the Crystallography Open Database", "slab": {"atoms": 126, "thickness_A": 25.0, "surface_cell": {"a": 5.07, "b": 12.41, "gamma": 90.0}}}, "ground_state": {"method": "r²SCAN+U", "program": "dft", "energy_above_hull_meV_per_atom": 0, "magnetic_order": "antiferromagnetic"}, "notes_on_the_results": {"notes": ["Relaxing moves O atoms by up to 1.7 Å, so the values are of a face that has rearranged, and may no longer end as it was cut."]}, "run_times": {"this_property": ["The learned potential PET-OMat, first guess at the structure, which DFT may not use (42 atoms): 12 s on 4 vCPUs (AMD EPYC).", "The learned potential PET-OMat, screening and relaxations of candidate slabs, 4 runs: from 5.0 min (at most 96 atoms, 1 face) to 30 min (at most 200 atoms, 8 faces) on 16 vCPUs, summing to 46 min.", "r²SCAN+U relaxation in a fixed cell, 6 runs (spin-polarised, cell with vacuum): from 42 s (42 atoms, 8 k-points, 8 steps) to 8.1 min (210 atoms, 4 k-points, 11 steps) on 16 vCPUs (AMD EPYC), summing to 17 min.", "r²SCAN+U single point, 11 runs (spin-polarised): from 16 s (42 atoms, 24 k-points) to 3.8 min (210 atoms, 6 k-points, cell with vacuum) on 16 vCPUs (AMD EPYC), summing to 11 min.", "r²SCAN+U single point with band energies, 5 runs (spin-polarised): from 12 s (42 atoms, 16 k-points, bands at 1 k-point) to 9.3 min (210 atoms, 6 k-points, bands at 17 k-points, cell with vacuum) on 16 vCPUs (AMD EPYC), summing to 16 min.", "HSE06 single point with band energies (42 atoms, 15 k-points, bands at 2 k-points, spin-polarised): 85 s on 16 vCPUs (AMD EPYC).", "HSE06 single point, 2 runs (spin-polarised, cell with vacuum): 1.7 min (42 atoms, 6 k-points) and 2.6 min (84 atoms, 3 k-points) on 16 vCPUs (AMD EPYC).", "Together these used 26 vCPU-hours.", "These runs were for 3 cuts of its faces together."]}}